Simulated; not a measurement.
{"formula": "PrScO3", "space_group": "Pnma", "property": "refractive index and optical absorption", "method": {"name": "r²SCAN by independent particles, moved to HSE06's gap, without excitons, local fields, phonons or spin–orbit coupling", "program": "our DFT code"}, "notes": ["The 4f electrons of Pr are held in the core, so every transition from or to them is missing, and the real crystal can absorb light below these onsets.", "The onsets share the error of HSE06's gap. In our tests on 19 crystals other than halides to which it gave over 6 eV, HSE06 missed the measured gap, mostly an edge of absorption, by 0.65 eV on average, and was usually too narrow.", "The remaining notes are on the crystal's structure and ground state.", "Pr is calculated as trivalent, with its 4f electrons held in the core, so their moment and levels are left out. Its PAW file is pslibrary's, regenerated with an added f projector that was set by agreement with VASP.", "The gap in r²SCAN is usually too narrow, but the 4f levels that are left out, above all Pr's and Tb's, can really lie inside a wide gap, and make the real one narrower still."], "structure": {"cell": {"a": 5.812, "b": 8.054, "c": 5.618}, "sites": [["Pr", "4c", 0.0536, 0.25, 0.4855], ["Sc", "4a", 0, 0, 0], ["O", "4c", 0.4638, 0.25, 0.603], ["O", "8d", 0.2023, 0.5548, 0.7017]], "relaxed_in": "r²SCAN", "starting_structure": "a measured one from the Crystallography Open Database"}, "values": {"refractive_index_at_long_wavelengths": 2.04, "electronic_permittivity": 4.17, "refractive_index_at_589_nm": 2.08, "refractive_index_at_589_nm_by_polarisation": {"along a": 2.08, "along b": 2.05, "along c": 2.1}, "birefringence_at_long_wavelengths": 0.045, "birefringence_at_589_nm": 0.049, "abbe_number": 42, "onset_of_direct_absorption_at_1_per_μm_eV": 6.15, "onset_above_band_gap_eV": 0.06, "onset_of_direct_absorption_at_10_per_μm_eV": 6.48, "direct_absorption_at_589_nm_per_μm": 0, "efficiency_of_an_ideal_solar_cell_0.5_μm_thick_by_direct_absorption_percent": 0.0}, "measured": ["The measured optical gap is 5.76 eV, extrapolated as a direct edge, at an unstated temperature, by spectroscopic ellipsometry, on a film, taken here to be of the form with space group Pnma (Christen et al., Applied Physics Letters, 2006). The calculation holds the 4f electrons of Pr in the core, and so leaves out their levels, which may set a measured gap.", "A measured optical gap includes the effect of vibrations, which usually narrow it, by as much as 1 eV in the widest gaps. The exciton's binding lowers it too, and only some calculations include that. It can lie above a calculated one where the gap is indirect or forbidden, or where it is read from a Tauc plot, which depends on the kind of transition that is assumed.", "Measured on PrScO3 (Pnma): refractive index 2.2 (film, ellipsometry at 400 nm)."], "ground_state": {"method": "r²SCAN", "program": "our DFT code", "energy_above_hull_meV_per_atom": 0, "magnetic_order_without_4f_moments": "none"}, "notes_on_the_results": {"notes": ["Every transition is moved up by 1.20 eV, which makes the least direct gap 6.09 eV, as in HSE06. That is also its band gap.", "The transition across r²SCAN's least direct gap, at Γ, is weak: its Kane energy 2|p|²/m is 0.27 eV, as a mean over polarisations (0.34 along a, 0.12 along b and 0.35 along c). Several states lie at each end, and the Kane energy is summed over those at one end. The first transition at that point whose mean Kane energy is 1 eV or more lies 0.67 eV higher.", "The polarisations' onsets lie close together: their spread, from where one reaches 1 per μm to where all do, is 0.05 eV.", "Up to 13 eV, the mean ε₂, smoothed, has peaks of 7.0 at 8.0 eV and 7.6 at 9.5 eV."], "on_the_method": {"known_error": "We have no test with 4f electrons held in the core, and in our tests on 54 other crystals with direct gaps over 1.2 eV, it missed the refractive index measured below the gap by 3% on average."}}, "run_times": {"this_property": ["Our DFT code, HSE06 single point with band energies (20 atoms, 24 k-points, bands at 6 k-points): 74 s on 16 vCPUs (AMD EPYC).", "Our DFT code, r²SCAN single point with independent-particle optics, 2 runs (20 atoms, 72 k-points): 34 s (1 k-point for the optics, 77 empty bands) and 9.2 min (98 empty bands) on 4 vCPUs (Intel Xeon).", "Together these used 59 vCPU-minutes."]}}